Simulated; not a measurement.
{"formula": "NaBaLaBr6", "space_group": "P-31c", "property": "electric field gradients and quadrupole couplings", "method": {"name": "r²SCAN+rVV10", "program": "dft", "known_error": "In our tests on 74 crystals, 83 quadrupole couplings of various elements lay typically 10% from the measured ones, and within 25% four times in five, though small ones can be far off."}, "notes": ["The gradients are for atoms at rest. Vzz is the tensor's principal value of largest size. A coupling is the size of eQVzz/h, for the isotope's tabulated quadrupole moment Q (Stone, IAEA, INDC(NDS)-0833, 2021).", "The remaining notes are on the crystal's structure and ground state.", "The gap of a halide in r²SCAN+rVV10 is typically 25 to 35% too narrow, by our tests."], "caution": "Some of these results are doubtful; see the notes after them.", "values": {"sites": {"Na": {"Vzz_1e21_V_per_m2": -0.029, "asymmetry": 0.0, "isotope": "23Na", "quadrupole_coupling_size_MHz": 0.072, "highest_NQR_line_MHz": 0.036}, "Ba": {"Vzz_1e21_V_per_m2": 1.34, "asymmetry": 0.0, "isotope": "137Ba", "quadrupole_coupling_size_MHz": 7.63, "highest_NQR_line_MHz": 3.81}, "La": {"Vzz_1e21_V_per_m2": 0.53, "asymmetry": 0.0, "isotope": "139La", "quadrupole_coupling_size_MHz": 2.64, "highest_NQR_line_MHz": 0.566}, "Br": {"Vzz_1e21_V_per_m2": 6.45, "asymmetry": 0.89, "Vzz_axis": "at 74° to its shortest bond (to Na)", "isotope": "79Br", "quadrupole_coupling_size_MHz": 48.2, "highest_NQR_line_MHz": 27.1}}}, "structure": {"cell": {"a": 7.496, "c": 13.727}, "sites": [["Na", "2c", "1/3", "2/3", 0.25], ["Ba", "2b", 0, 0, 0], ["La", "2d", "2/3", "1/3", 0.25], ["Br", "12i", -0.0018, 0.3573, 0.6284]], "relaxed_in": "r²SCAN+rVV10", "starting_structure": "a calculated one from the Alexandria database"}, "ground_state": {"method": "r²SCAN+rVV10", "program": "dft", "energy_above_hull_meV_per_atom": 87, "magnetic_order": "none"}, "notes_on_the_results": {"notes": ["By Löwdin's projections, Br's p orbital along the axis of Vzz holds 1.76 electrons, and the two across it 1.86 each on average. These counts move charge from anions to cations, so they compare only between sites with like neighbours, and to about 0.03 electron. In our tests an imbalance of under 0.2 electron followed the gradient poorly.", "Where the asymmetry is near 1, Vzz's sign and axis say little."]}, "run_times": {"this_property": ["r²SCAN+rVV10 single point with electric field gradients (18 atoms, 75 k-points): 5 s on 16 vCPUs (AMD EPYC).", "r²SCAN+rVV10 single point (18 atoms, 75 k-points): 7 s on 16 vCPUs (AMD EPYC).", "Together these used 3.2 vCPU-minutes."]}}